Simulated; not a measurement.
{"formula": "ZnAl2O4", "space_group": "Fd-3m", "property": "relaxed structure and ground state", "method": {"name": "PBE0", "program": "dft", "in_general": "The crystal is relaxed with density functional theory in a plane-wave PAW code, using PBE0, a hybrid functional with a quarter of exact exchange, with spin. DFT starts from a learned potential's guess (PET-MAD or PET-OMat) where that lies near the starting structure, and from the starting structure too where the guess goes far. A few collinear magnetic orders are tried wherever a moment survives, and the relaxation keeps the starting symmetry unless such an order lowers it. All this is at 0 K, for perfectly ordered crystals, without zero-point energy, spin–orbit coupling, a Hubbard U or long-range dispersion forces. Here r²SCAN relaxes each crystal first and searches its magnetic orders. PBE0 then relaxes it again on a coarser k-mesh, and its energy is corrected to the usual mesh by the change that r²SCAN shows between the two. In HSE06, where we tested it, that leaves an error of about 2 meV per atom in an insulator, and up to 20 in a metal. Where both functionals give a crystal no moments and a gap of over 0.15 eV, and r²SCAN shows that the coarser mesh displaces its structure, that is corrected in the same way."}, "values": {"volume_Å3_per_atom": 9.42, "density_g_per_cm3": 4.62, "formation_energy_eV_per_atom": -2.779, "band_gap_eV": 6.72, "least_direct_gap_eV": 6.72, "magnetic_order": "none"}, "structure": {"origin_choice": 2, "cell": {"a": 8.079}, "sites": [["Zn", "8a", 0.125, 0.125, 0.125], ["Al", "16d", 0.5, 0.5, 0.5], ["O", "32e", 0.2642, 0.2642, 0.2642]], "relaxed_in": "PBE0", "starting_structure": "a measured one from the Crystallography Open Database", "before_relaxation": {"space_group": "Fd-3m", "origin_choice": 2, "cell": {"a": 8.085}, "sites": [["Zn", "8a", 0.125, 0.125, 0.125], ["Al", "16d", 0.5, 0.5, 0.5], ["O", "32e", 0.2644, 0.2644, 0.2644]]}}, "measured": ["Measured at an unlisted temperature: a = 8.085 Å (Popovic et al., American Mineralogist, 2009; COD 9013642). The relaxed volume is 0.2% smaller. In the measured cell, the relaxed fractional coordinates put every atom within 0.01 Å of its measured place."], "notes_on_the_results": {"notes": ["Relaxed ZnAl₂O₄: space group Fd-3m, 14 atoms in the primitive cell, 9.42 Å³ per atom, 4.62 g/cm³", "Neighbours: Zn has 4 O at 1.95 Å [ZnO₄ tetrahedron]. Al has 6 O at 1.91 Å [AlO₆ octahedron, angles 83 to 97°]. O has 3 Al at 1.91 Å and 1 Zn at 1.95 Å. The shortest Al–Al distance is 2.86 Å, Zn–Al 3.35 Å and Zn–Zn 3.50 Å.", "Formation energy: −2.779 eV per atom, from hcp Zn (space group P6_3/mmc), fcc Al (space group Fm-3m) and O₂ molecules.", "Magnetism: no moments.", "r²SCAN had relaxed the crystal to 9.42 Å³ per atom.", "Band gap (PBE0): 6.72 eV, direct, at Γ. On this structure r²SCAN's gap is 4.77 eV, and direct."]}, "run_times": {"this_calculation": ["r²SCAN single point, 4 runs (14 atoms): from 2 s (3×3×3 k-mesh) to 14 s (4×4×4 k-mesh, spin-polarised) on 4 vCPUs (Intel Xeon), summing to 28 s.", "r²SCAN relaxation (14 atoms, 4×4×4 k-mesh, 4 steps): 17 s on 4 vCPUs (Intel Xeon).", "PBE0 relaxation (14 atoms, 3×3×3 k-mesh, 3 steps): 12 s on 16 vCPUs (Intel Xeon).", "r²SCAN single point with band energies, 2 runs (14 atoms, 4×4×4 k-mesh): 2 s (bands at 2 k-points) and 5 s (bands at 32 k-points) on 4 vCPUs.", "PBE0 single point (14 atoms, 4×4×4 k-mesh): 16 s on 16 vCPUs (AMD EPYC).", "Together these used 11 vCPU-minutes."]}}